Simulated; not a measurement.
{"formula": "GaPO4", "space_group": "P3_121", "property": "vacancy", "of": {"defect": "Ga vacancy", "charge": 0}, "method": {"name": "r²SCAN supercell, relaxed in a fixed cell", "program": "dft", "known_error": "In 25 pure metals the vacancy's energy was 0.3 eV from the measured one on average and up to 1.1 eV off, and five vacancies other than O's in compounds with a gap were 0.2 to 1.1 eV too low; no alloy or metallic compound was checked, and of magnetic compounds only two oxides, whose O vacancies were 0.3 and 0.9 eV too high."}, "notes": ["Only the neutral defect was calculated, though in a crystal with a gap a charged one may cost less.", "The remaining notes are on the crystal's structure and ground state.", "The gap in r²SCAN is typically 20 to 30% too narrow, by our tests."], "values": {"formation_energy_with_its_atom_put_in_its_element_eV": null, "element_as": null, "change_of_net_moment_muB": null}, "structure": {"cell": {"a": 4.904, "c": 11.082}, "sites": [["Ga", "3a", 0.4561, 0, "1/3"], ["P", "3b", 0.4559, 0, "5/6"], ["O", "6c", 0.0886, 0.6808, 0.2746], ["O", "6c", 0.1343, 0.7259, 0.7951]], "relaxed_in": "r²SCAN", "starting_structure": "a measured one from the Crystallography Open Database"}, "ground_state": {"method": "r²SCAN", "program": "dft", "energy_above_hull_meV_per_atom": 0, "magnetic_order": "none"}, "notes_on_the_results": {"notes": ["Its energy isn't settled. Of the 79 atoms over 5.2 Å away, it moves 1 by more than the 0.5 Å that is allowed. The largest such move is O's 0.75 Å, so the supercell may be too small for it, or the crystal unstable. In a supercell of 126 atoms that repeats every 12.1 Å, the calculation gave 10.94 eV for the vacancy, against α-Ga (space group Cmce). The cell's net moment changed by 1.00 μB. A lone vacancy's energy in this crystal may be very different, so nothing here counts as a value. A learned potential (PET-OMat) gave DFT its first guess. Four further starting structures for DFT had a new bond between two of the vacancy's anions. One of those gave the lowest form."]}, "run_times": {"this_property": ["The learned potential PET-OMat, relaxations of a supercell with a vacancy (125 atoms, 1 defect position): 3.3 min on 16 vCPUs (Intel Xeon).", "r²SCAN relaxation in a fixed cell, 13 runs (4 k-points): from 74 s (125 atoms, 9 steps) to 5.2 min (125 atoms, spin-polarised, 19 steps) on 16 vCPUs (AMD EPYC), summing to 31 min.", "r²SCAN single point, 19 runs: from 10 s (18 atoms, 84 k-points) to 2.4 min (125 atoms, 12 k-points, spin-polarised) on 16 vCPUs (AMD EPYC), summing to 27 min.", "r²SCAN single point (18 atoms, 28 k-points): 14 s on 4 vCPUs (AMD EPYC).", "Together these used 16 vCPU-hours.", "Its runs, timed or not, include those on the perfect crystal, but not any shared ones behind its element's energy."]}}